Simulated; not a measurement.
{"step": "CH* → C* + H*", "face": "C54-TiSi₂(131)", "about": "Part of a network of reactions for the thermal atomic layer deposition of TiSi2 on itself. The slab was cut from the crystal at rev-vdW-DF2's lattice (a = 4.805, b = 8.267, c = 8.541 Å), and is 7.5 Å thick, with its lowest 50% of atoms held and Si and Ti outermost. In rev-vdW-DF2 its surface energy is 10% above that of the lowest face that was tried, (111), at chemical potentials midway between those of the film's equilibria with its two neighbouring solids. In rev-vdW-DF2's tests of this slab with Cl, CO and an adatom, a finer k-mesh than the energies' moved an energy of adsorption by up to 0.01 eV (0.8%), a wider cell (where the site was the same) by 0.008 eV (0.5%), and more held layers by 0.01 eV (0.7%), where the percentages are of those energies' mean size. By rev-vdW-DF2's static energies this ending would take up more Si even at the film's Si-poor limit, so a lone fragment here binds to a face that would probably be partly covered. The film is taken to be this form of the crystal, though it may grow in another, or be amorphous.", "method": "Plane-wave PAW DFT in our DFT code. rev-vdW-DF2 made the structures and vibrations, from starts that learned potentials proposed, and r²SCAN+rVV10, optB88-vdW and RPBE are single points on those structures. optB88-vdW is close kin to rev-vdW-DF2, so their agreement shows little, and RPBE has no dispersion, so it binds large fragments too weakly. A star marks what is adsorbed. Each fragment is alone in its cell on a clean face, where a film that grows is crowded and rough. Energies are electronic, with no zero-point energy unless they say so. The slab is Ti24Si48, with its lowest 36 atoms held, in a cell of 1.11 nm² by 22.5 Å, with a dipole correction. Its k-mesh is 2×2 shifted for structures and 3×3 shifted for energies, which are extrapolated from a Gaussian smearing of 0.2 eV. Each energy had a search for lower electronic states. rev-vdW-DF2's also tested for a magnet, and the other methods have spin only where it found one. Wavenumbers are with the slab held still, so by the reduced mass the stretch of a bond to one of its atoms is too low, by up to about half where that atom is much the lighter. Reactants and products are each at their lowest found, and apart, from runs that aren't among those timed here. Atoms count as bonded within 1.22 times the sum of their covalent radii plus 0.1 Å, and hollows of different stacking aren't told apart.", "search": "The learned potential PET-MAD began 18 scans and 40 guesses with the bonds half made, and refined the lowest, which it also tried at 24 other places. Another learned potential climbed from 32 copies of the lowest tops. DFT tried 3 of the lowest paths, and a lower one may exist. Moves between sites and conformers are taken to be faster than the step. One calculator jumped between all these structures, which is the likely cause of any warning on its trajectory's energy.", "known_errors": ["Against 15 barriers of small molecules on Ru, Rh, Ir and NiAl, derived from measurements (three are those of functionals that match molecular beams, one of them RPBE), the mean absolute error was 0.41 eV (46% of the mean size) in rev-vdW-DF2, 0.50 (55%) in r²SCAN+rVV10, 0.35 (39%) in optB88-vdW and 0.16 (18%) in RPBE. On average rev-vdW-DF2 put the 7 from the gas 0.56 eV (77%) too low, the 5 splittings on the surface 0.29 eV (31%) too low and the 3 recombinations 0.28 eV (22%) too high. In rev-vdW-DF2, 29 differences between them of over 0.2 eV (0.87 on average) were 58% off, and 86% had the right sign. So rev-vdW-DF2 missed our pass mark (0.2 eV and 25%, with differences under 50% off and 85% right in sign). RPBE met it. Trends between faces are barely tested. No measured case had a halogen, a precursor or a large ligand, or was on Mo or a silicide.", "A random 162 steps were searched again on PET-MAD alone, about three times as hard and from another seed. In rev-vdW-DF2 its top was over 0.1 eV lower (about 14% of a typical barrier) in 24, and that much higher in 11. Only 10 of the lower ones were converged saddles that lead to the products, and those were at most 0.5 eV lower.", "As a test of the program alone, VASP made r²SCAN+rVV10 single points on the same structures for 1099 steps of smaller fragments without spin. Its barriers differed from our DFT code's by a mean 0.004 eV (0.6% of their mean size), and by at most 0.03."], "outcome": "The top is a saddle that was converged on DFT's forces, with a negative curvature along its mode. DFT relaxations from its two sides gave the structures before and after it. Those could stop at 0.05 eV/Å, so either may be a shelf and no true minimum.", "top_above_the_reactants_eV": {"rev-vdW-DF2": 1.53, "r²SCAN+rVV10": 1.72, "optB88-vdW": 1.61, "RPBE": 1.56, "range": "0.19 eV, 12% of their mean size (0.19 eV without RPBE)"}, "reaction_energy_eV": {"rev-vdW-DF2": 0.74, "r²SCAN+rVV10": 0.84, "optB88-vdW": 0.7, "RPBE": 0.85, "range": "0.15 eV, 19% of their mean size (0.14 eV without RPBE)", "signs": "agree"}, "rates": {"about": "By transition-state theory, at kT/h over the highest in free energy of the top and the two sides, with no tunnelling, diffusion or count of equivalent paths. Where two fragments meet, a constant is per site, and is to be multiplied by both coverages. The adsorbate's atoms vibrate harmonically on a rigid slab, with imaginary modes and those under 50 cm⁻¹ raised to that, which understates the entropy of what is loosely bound.", "°C": [200, 300, 400], "forward": {"rev-vdW-DF2_zero_point_change_to_the_top_eV": -0.14, "rev-vdW-DF2_prefactor_over_the_top_at_300_°C_per_s": "8.1e+12", "log10_rate_constant_per_s": {"rev-vdW-DF2": [-1.9, 0.7, 2.6], "r²SCAN+rVV10": [-4.0, -1.0, 1.1], "optB88-vdW": [-2.8, 0.0, 1.9], "RPBE": [-2.3, 0.4, 2.3], "range": [2.1, 1.7, 1.5], "range_without_RPBE": [2.1, 1.7, 1.5]}}, "backward": {"rev-vdW-DF2_zero_point_change_to_the_top_eV": -0.03, "rev-vdW-DF2_prefactor_over_the_top_at_300_°C_per_s": "6.2e+12", "log10_rate_constant_per_s": {"rev-vdW-DF2": [4.6, 6.1, 7.1], "r²SCAN+rVV10": [3.7, 5.3, 6.4], "optB88-vdW": [3.4, 5.0, 6.2], "RPBE": [5.5, 6.8, 7.7], "range": [2.1, 1.8, 1.5], "range_without_RPBE": [1.2, 1.1, 0.9]}}}, "in_rev-vdW-DF2": {"apart": {"CH*": "C to 2 Si and 2 Ti", "C*": "C to 2 Si and 2 Ti", "H*": "H to 2 Ti"}, "along_the_path": {"before": {"eV_against_the_top_on_the_structures_mesh": -1.41, "parting_C1–H2_Å": 1.1, "bonded": "C to 1 Si and 2 Ti"}, "top": {"eV_against_the_top_on_the_structures_mesh": 0.0, "parting_C1–H2_Å": 1.71, "bonded": "C to 1 Si and 2 Ti; H to 1 Ti"}, "after": {"eV_against_the_top_on_the_structures_mesh": -0.45, "parting_C1–H2_Å": 2.69, "bonded": "C to 1 Si and 2 Ti; H to 1 Si and 1 Ti"}}, "at_the_top": {"bonds_to_the_slab_Å": {"C1–Si(s)": [1.85], "C1–Ti(s)": [2.0, 2.01], "H2–Ti(s)": [1.83]}, "bader_charge_e": -1.77, "bader_charges_e": {"C1": -1.6, "H2": -0.17}, "work_function_eV": {"clean": 4.38, "with_it": 4.55}, "d_band_centre_of_the_bonded_atoms_when_clean_eV": 1.09, "largest_move_of_a_slab_atom_Å": 0.2, "wavenumbers_cm-1": "1148i 473 494 566 681 1445", "structure_Å": "C1 0.00 0.00 0.86; H2 -0.85 -1.48 1.04; Ti(s) -0.06 -1.37 -0.60; Ti(s) -1.02 1.52 0.03; Si(s) 1.61 0.49 0.10"}}, "notes_on_the_results": {"doubts": ["C* moves an atom of the slab by 0.88 Å, so it doesn't simply lie on the face as that was cut."]}, "run_times": ["a search for a fragment's poses with the learned potential PET-MAD (74 atoms): 88 s on 16 vCPUs (Intel Xeon).", "a search for a step's saddles with the learned potential PET-MAD (74 atoms): 573 s on 16 vCPUs (Intel Xeon).", "rev-vdW-DF2 search for a saddle and its ends in our DFT code, with the learned potential PET-MAD choosing the steps (74 atoms): 895 s on 16 vCPUs (Intel Xeon).", "rev-vdW-DF2 relaxation of a slab in our DFT code (72 atoms): 31 s on 16 vCPUs (AMD EPYC).", "rev-vdW-DF2 single point on a slab in our DFT code, with a search for lower electronic states, 3 runs (72 to 74 atoms): 17 to 180 s each on 16 vCPUs (AMD EPYC, Intel Xeon).", "r²SCAN+rVV10 single point on a slab in our DFT code, with a search for lower electronic states, 2 runs (72 to 74 atoms): 97 to 117 s each on 16 vCPUs (AMD EPYC).", "optB88-vdW single point on a slab in our DFT code, with a search for lower electronic states, 2 runs (72 to 74 atoms): 41 to 62 s each on 16 vCPUs (AMD EPYC, Intel Xeon).", "RPBE single point on a slab in our DFT code, with a search for lower electronic states, 2 runs (72 to 74 atoms): 38 to 59 s each on 16 vCPUs (Intel Xeon).", "searches for saddles and their ends with a learned potential, and not DFT (74 atoms): 19 s on one shared H100.", "rev-vdW-DF2 force constants of an adsorbate by finite differences in our DFT code (74 atoms): 124 s on 16 vCPUs (AMD EPYC)."]}